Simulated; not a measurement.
{"conductor": "Ir (fcc)", "space_group": "Fm-3m (225)", "shape": "a free-standing (100) film", "atoms_in_the_bare_cut's_repeat": "Ir26", "nominal_thickness_nm_at_r²SCAN's_lattice": 5.01, "series": ["The (100) films of Ir (fcc)"], "about": "The ballistic conductance counts the channels that are open along the current, with the atoms at rest. It's the most that this perfect periodic structure could pass, with ideal contacts, and isn't a resistivity: a real line conducts far less once it's longer than a mean free path, and roughness can scatter its surface's states most.", "method": "Plane-wave PAW DFT in VASP, in r²SCAN, PBEsol, RPBE and PBEsol+SOC, at 450 eV, with the datasets Ir, about 15 Å of vacuum and no dipole correction. The structure is r²SCAN's, and in PBEsol and RPBE it's scaled evenly to that method's own bulk volume, without being relaxed again. PBEsol+SOC adds spin–orbit coupling to PBEsol's converged potential, without further self-consistency. The self-consistent run, which gives the work function, has a Gaussian smearing of 0.06 eV, and k-points that span 60 Å or more. In its fixed potential we took the bands and their slopes at 153 k-points in r²SCAN. Our own script then continued each level linearly across its cell of that mesh, found the chemical potential at 300 K, and averaged the number of open channels over the electrons' energies. The bulk's values are calculated likewise, along the same direction. The nominal thickness is that of a layer that holds the conductor's atoms at the bulk's mean volume for an atom. The excess energy is at 0 K, over as much of the bulk crystal as its atoms make. 1 fΩ m² is 10⁻¹⁵ Ω m², and one quantum is 77.5 µS.", "structure_found_by": "It's a flat cut through the crystal. It keeps r²SCAN's bulk lattice along its plane, in the shortest repeat. PBEsol relaxed all its atoms, both as cut and from a shaken start with no symmetry. The shaken one ended no lower, to within 8 meV, so r²SCAN then relaxed the other. Longer repeats and other packings weren't searched, so it needn't be the lowest form, and a real film might reconstruct or break up. r²SCAN's relaxation has 0.1 eV of smearing, and k-points that span 40 Å or more. With those it also tried a start with parallel moments and one with mixed signs, and larger moments where a start didn't settle. No moment of 0.1 μB stayed that lowers the cell by 3 meV, so the final runs start with no spin.", "tests": "Our sums gave free electrons' exact conductance within 1% in one, two and three dimensions, but they can miscount at a node or a small gap, usually upwards, unless the mesh there is very fine. Several metals' bulk conductances are within about 1% of those that a second code, our DFT code, gave by another method, and CoSi's and CuAl2's within 3%. A finer mesh moved most tested bulks' by at most about 1%. In seven films, of Cu, Ru, Mo, NiAl, MoP, CoSi and NbAs, a cutoff of 600 eV, 5 Å more vacuum, denser k-points or a finer mesh for the bands moved r²SCAN's conductance by at most 1.1%, its excess energy by 0.4% and its work function by 0.03 eV (0.7%). ", "lab_check": "The conductance hasn't been checked against measurements. The work functions missed our check, on 24 clean faces of ten elements, in films of 1.5 nm or more, against Derry, Kern and Worth's recommended values (as arXiv:1902.07811 quotes them). On average r²SCAN's were 0.28 eV (5.9%) off, PBEsol's 0.20 eV (4.2%) and RPBE's 0.41 eV (8.7%), mostly too low, where our mark was 5%. Their changes between faces were 38 to 43% off, against a mark of 35%, though about 89% had the right sign.", "results": {"r²SCAN": {"ballistic_conductance_along": {"[011]": {"in_quanta_of_2e2_over_h_per_nm_of_width": 107.0, "per_area_of_the_cross_section_per_fOhm_m2": 1.66, "the_bulk's_per_fOhm_m2": 2.01, "over_the_bulk's": 0.826, "quanta_with_the_chemical_potential_shifted_by_eV": {"-0.2": 104.0, "-0.1": 104.0, "+0.1": 109.0, "+0.2": 111.0}, "conductivity_over_the_bulk's_if_all_states_had_one_lifetime": 0.717}, "[001]": {"in_quanta_of_2e2_over_h_per_nm_of_width": 111.0, "per_area_of_the_cross_section_per_fOhm_m2": 1.71, "the_bulk's_per_fOhm_m2": 2.02, "over_the_bulk's": 0.845, "quanta_with_the_chemical_potential_shifted_by_eV": {"-0.2": 107.0, "-0.1": 108.0, "+0.1": 112.0, "+0.2": 115.0}, "conductivity_over_the_bulk's_if_all_states_had_one_lifetime": 0.717}}, "density_of_states_at_the_chemical_potential_per_eV_and_atom_of_the_conductor": 0.926, "the_bulk's_density_of_states": 0.876, "work_function_eV": 5.65, "excess_energy_eV_per_atom": 0.111, "excess_energy_per_nominal_surface_J_m2": 3.12}, "PBEsol": {"lengths_scaled_by": 0.9951, "ballistic_conductance_along": {"[011]": {"in_quanta_of_2e2_over_h_per_nm_of_width": 110.0, "per_area_of_the_cross_section_per_fOhm_m2": 1.71, "the_bulk's_per_fOhm_m2": 2.04, "over_the_bulk's": 0.838, "quanta_with_the_chemical_potential_shifted_by_eV": {"-0.2": 106.0, "-0.1": 107.0, "+0.1": 111.0, "+0.2": 112.0}, "conductivity_over_the_bulk's_if_all_states_had_one_lifetime": 0.728}, "[001]": {"in_quanta_of_2e2_over_h_per_nm_of_width": 113.0, "per_area_of_the_cross_section_per_fOhm_m2": 1.75, "the_bulk's_per_fOhm_m2": 2.06, "over_the_bulk's": 0.852, "quanta_with_the_chemical_potential_shifted_by_eV": {"-0.2": 109.0, "-0.1": 110.0, "+0.1": 114.0, "+0.2": 116.0}, "conductivity_over_the_bulk's_if_all_states_had_one_lifetime": 0.728}}, "density_of_states_at_the_chemical_potential_per_eV_and_atom_of_the_conductor": 0.951, "the_bulk's_density_of_states": 0.895, "work_function_eV": 5.68, "excess_energy_eV_per_atom": 0.116, "excess_energy_per_nominal_surface_J_m2": 3.29}, "RPBE": {"lengths_scaled_by": 1.0091, "ballistic_conductance_along": {"[011]": {"in_quanta_of_2e2_over_h_per_nm_of_width": 108.0, "per_area_of_the_cross_section_per_fOhm_m2": 1.65, "the_bulk's_per_fOhm_m2": 1.99, "over_the_bulk's": 0.829, "quanta_with_the_chemical_potential_shifted_by_eV": {"-0.2": 104.0, "-0.1": 105.0, "+0.1": 110.0, "+0.2": 111.0}, "conductivity_over_the_bulk's_if_all_states_had_one_lifetime": 0.715}, "[001]": {"in_quanta_of_2e2_over_h_per_nm_of_width": 111.0, "per_area_of_the_cross_section_per_fOhm_m2": 1.7, "the_bulk's_per_fOhm_m2": 2.01, "over_the_bulk's": 0.844, "quanta_with_the_chemical_potential_shifted_by_eV": {"-0.2": 107.0, "-0.1": 108.0, "+0.1": 113.0, "+0.2": 115.0}, "conductivity_over_the_bulk's_if_all_states_had_one_lifetime": 0.715}}, "density_of_states_at_the_chemical_potential_per_eV_and_atom_of_the_conductor": 1.02, "the_bulk's_density_of_states": 0.967, "work_function_eV": 5.41, "excess_energy_eV_per_atom": 0.095, "excess_energy_per_nominal_surface_J_m2": 2.62}, "PBEsol+SOC": {"lengths_scaled_by": 0.9951, "ballistic_conductance_along": {"[011]": {"in_quanta_of_2e2_over_h_per_nm_of_width": 98.0, "per_area_of_the_cross_section_per_fOhm_m2": 1.52, "the_bulk's_per_fOhm_m2": 1.94, "over_the_bulk's": 0.785, "quanta_with_the_chemical_potential_shifted_by_eV": {"-0.2": 96.2, "-0.1": 96.5, "+0.1": 99.1, "+0.2": 99.4}, "conductivity_over_the_bulk's_if_all_states_had_one_lifetime": 0.685}, "[001]": {"in_quanta_of_2e2_over_h_per_nm_of_width": 104.0, "per_area_of_the_cross_section_per_fOhm_m2": 1.61, "the_bulk's_per_fOhm_m2": 1.95, "over_the_bulk's": 0.828, "quanta_with_the_chemical_potential_shifted_by_eV": {"-0.2": 101.0, "-0.1": 102.0, "+0.1": 104.0, "+0.2": 105.0}, "conductivity_over_the_bulk's_if_all_states_had_one_lifetime": 0.685}}, "density_of_states_at_the_chemical_potential_per_eV_and_atom_of_the_conductor": 0.954, "the_bulk's_density_of_states": 0.91}}, "agreement_on_the_conductance_per_area": {"[011]": {"range_across_methods_as_percent_of_their_mean": 12, "it_is": "below the bulk's in every method"}, "[001]": {"range_across_methods_as_percent_of_their_mean": 8, "it_is": "below the bulk's in every method"}}, "inside_the_film": {"about": "In r²SCAN. The shares of the conductance along [011] weigh each state by its projections on the atoms' spheres, which favour d orbitals.", "layers": 26, "spacings_of_the_top_layers_in_the_bulk_and_here_A": [[1.926, 1.818], [1.926, 1.946], [1.926, 1.929]], "percent_of_the_conductance_by_layer_from_the_top": [["Ir", 4.7], ["Ir", 3.8], ["Ir", 3.5], ["Ir", 3.7], ["Ir", 3.6], ["Ir", 3.6], ["Ir", 3.9], ["Ir", 3.9], ["Ir", 3.8], ["Ir", 3.8], ["Ir", 3.9], ["Ir", 3.9], ["Ir", 3.8], ["Ir", 3.8], ["Ir", 3.9], ["Ir", 3.9], ["Ir", 3.8], ["Ir", 3.8], ["Ir", 3.9], ["Ir", 3.9], ["Ir", 3.6], ["Ir", 3.6], ["Ir", 3.7], ["Ir", 3.5], ["Ir", 3.8], ["Ir", 4.7]], "surface_states": {"about": "States with over three quarters of their weight within 5 Å of the outermost atoms. We haven't tested which of them are topological.", "percent_of_the_conductance": 1, "percent_of_the_atoms_that_lie_there": 23}}, "structure_in_r²SCAN": {"repeat_A": [[2.724, 0.0, 0.0], [0.0, 2.724, 0.0]], "currents'_directions": {"[011]": [1.0, 0.0, 0.0], "[001]": [0.707, 0.707, 0.0]}, "atoms_A": [["Ir", 1.362, 1.362, 7.615], ["Ir", 0.0, 0.0, 9.433], ["Ir", 1.362, 1.362, 11.379], ["Ir", 0.0, 0.0, 13.308], ["Ir", 1.362, 1.362, 15.23], ["Ir", 0.0, 0.0, 17.154], ["Ir", 1.362, 1.362, 19.083], ["Ir", 0.0, 0.0, 21.008], ["Ir", 1.362, 1.362, 22.933], ["Ir", 0.0, 0.0, 24.859], ["Ir", 1.362, 1.362, 26.786], ["Ir", 0.0, 0.0, 28.711], ["Ir", 1.362, 1.362, 30.637], ["Ir", 0.0, 0.0, 32.563], ["Ir", 1.362, 1.362, 34.489], ["Ir", 0.0, 0.0, 36.414], ["Ir", 1.362, 1.362, 38.341], ["Ir", 0.0, 0.0, 40.267], ["Ir", 1.362, 1.362, 42.192], ["Ir", 0.0, 0.0, 44.117], ["Ir", 1.362, 1.362, 46.046], ["Ir", 0.0, 0.0, 47.97], ["Ir", 1.362, 1.362, 49.892], ["Ir", 0.0, 0.0, 51.821], ["Ir", 1.362, 1.362, 53.767], ["Ir", 0.0, 0.0, 55.585]]}, "run_times": ["r²SCAN relaxation of a bulk crystal, in VASP, 2 runs (1 atoms): 13 to 29 s each on 16 vCPUs (AMD EPYC).", "r²SCAN bands of a bulk crystal, in VASP (1 atoms): 200 s on 16 vCPUs (AMD EPYC).", "PBEsol relaxation of a bulk crystal, in VASP, 2 runs (1 atoms): 6 to 26 s each on 16 vCPUs (AMD EPYC).", "PBEsol bands of a bulk crystal, in VASP (1 atoms): 95 s on 16 vCPUs (AMD EPYC).", "RPBE relaxation of a bulk crystal, in VASP, 2 runs (1 atoms): 7 to 15 s each on 16 vCPUs (AMD EPYC).", "RPBE bands of a bulk crystal, in VASP (1 atoms): 379 s on 16 vCPUs (AMD EPYC).", "PBEsol bands with spin–orbit coupling of a bulk crystal, in VASP (1 atoms): 740 s on 16 vCPUs (AMD EPYC).", "PBEsol relaxation of a film, in VASP, 2 runs (26 atoms): 1,273 to 4,114 s each on 32 vCPUs (AMD EPYC).", "r²SCAN relaxation of a film, in VASP (26 atoms): 7,038 s on 32 vCPUs (AMD EPYC).", "r²SCAN single point of a film, in VASP, 4 runs (26 atoms): 11,660 to 40,703 s each on 32 vCPUs (AMD EPYC).", "r²SCAN bands of a film, in VASP (26 atoms): 19,631 s on 32 vCPUs (AMD EPYC).", "r²SCAN single point of a bulk crystal, in VASP (1 atoms): 42 s on 16 vCPUs (Intel Xeon).", "PBEsol bands of a film, in VASP (26 atoms): 4,461 s on 32 vCPUs (AMD EPYC).", "PBEsol single point of a bulk crystal, in VASP (1 atoms): 30 s on 16 vCPUs (Intel Xeon).", "RPBE bands of a film, in VASP (26 atoms): 1,917 s on 32 vCPUs (AMD EPYC).", "RPBE single point of a bulk crystal, in VASP (1 atoms): 15 s on 16 vCPUs (AMD EPYC).", "PBEsol bands with spin–orbit coupling of a film, in VASP (26 atoms): 9,232 s on 32 vCPUs (AMD EPYC)."]}